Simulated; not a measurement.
{"property": "adsorption energy", "adsorbate": "N2", "adsorbate_name": "nitrogen", "adsorbate_formula": "N2", "surface": "dried amorphous SiO₂, with strained, exposed Si and 1.4 free OH per nm²", "series": ["Adsorption of light diatomic gases on dried amorphous SiO₂, with strained, exposed Si and 1.4 free OH per nm², changing the molecule", "Adsorption of N2 on amorphous SiO₂, changing how the surface is ended"], "definition": "The energy of the slab with one adsorbate, less those of the relaxed clean slab and the free adsorbate, so that a negative one means binding. It has no zero-point, thermal or spin–orbit term.", "method": "Plane-wave PAW DFT, with a dipole correction and Gaussian smearing of 0.01 eV, extrapolated to none. r²SCAN+rVV10 relaxed the slabs at a cutoff of 570 eV with the Γ point. rev-vdW-DF2, RPBE-D3, HSE06-D3 and ωB97M-V are self-consistent single points on those structures, at 510 eV (570 for ωB97M-V). D3 is the dftd3 library's, with zero damping for RPBE and Becke–Johnson damping for HSE06. The free adsorbate is in a box, at Γ. The DFT code's cutoffs are the middle of a smooth edge, and its single points have its search for lower electronic states. The slab's runs have no spin, and that with the adsorbate was tested for a magnetic state.", "slab": "The slab was cut from a glass that the learned potential PET-MAD-S 1.6 quenched from the melt, and that r²SCAN+rVV10 relaxed to zero stress. Its lower part is held, and the cut bonds there are capped with H or OH. That potential chose which silanols to condense, and annealed the top, and r²SCAN+rVV10 then chose among several forms. Its cell has 58 O, 29 Si and 8 H, and one adsorbate on one side, which is 0.69 per nm².", "search": "The learned potential PET-MAD with D3 proposed poses from 80 starts and 24 further moves. DFT took a few steps in 10 trials, and went on to relax 4. The search was for the whole molecule, and didn't look for its reactions, whose products may lie much lower. Starts were put in contact, so a barrier may lie between the gas and a structure here.", "known_errors": "Against 14 measured energies of small molecules on hydroxylated silica, r²SCAN+rVV10 failed our check. It missed them by 0.51 eV on average (95% of their mean), mostly binding too strongly, and changes between like cases by 0.30 eV (326%). The other methods' errors in the energies were 83% in rev-vdW-DF2, 78% in RPBE-D3, 101% in HSE06-D3 and 93% in ωB97M-V. All but one of those cases set a powder against the best site of a small patch of glass, which has deep hollows and strained Si. They leave out additions across a Si–O bond, by a rule made after the first results. On quartz, the one crystal, r²SCAN+rVV10's error was 5%. In 76 adsorptions of molecules on silicon and, less often, its oxide and nitride, mostly weak ones, the mean differences from our values corrected to CCSD(T) were 8% (0.05 eV) for r²SCAN+rVV10, 10% for rev-vdW-DF2, 12% for ωB97M-V, 15% for RPBE-D3 and 17% for HSE06-D3. In 70 random cases, two searches that were at least as thorough as this one differed by over 0.05 eV in five (by up to 1.2 eV, or about 50%), and in a sixth only one of them found a minimum with the molecule whole. So a lower structure is missed in a few per cent or more. In 25 cases, 1.3 to 2 times the area moved the energy by 0.02 eV on average (1%), and 0.19 at most. In 27 cases on nine crystalline faces, a slab half as thick again moved it by 0.01 eV on average (1%) and 0.08 at most, but on rutile TiO₂(110) the thickness moved it by up to 0.3 eV (12%). ", "notes": ["This is one patch of 1.5 nm² of one glass, whose sites differ from each other and from other patches'. It has strained small rings, and hollows about 5 Å deep. Its two silanols are a vicinal pair, with no hydrogen bond. One top Si is strongly flattened, and may be unusually reactive.", "The energies here count from a higher, metastable form."], "adsorption_energy_eV": {"r²SCAN+rVV10": -0.2, "rev-vdW-DF2": -0.18, "RPBE-D3": -0.2, "HSE06-D3": -0.22, "ωB97M-V": -0.21}, "agreement": "The 5 functionals agree on the sign. They span 0.04 eV, or 20% of r²SCAN+rVV10's value.", "in_r²SCAN+rVV10": {"geometry": {"about": "A bond here is a distance within 0.4 Å of the sum of two covalent radii, or 0.3 Å with H.", "binding": "No atom of it is within bonding distance of the surface. It accepts 1 hydrogen bond.", "hydrogen_bonds_ang": [{"surface O–H···N": 2.29}], "height_of_its_lowest_N_over_the_outermost_O_ang": -0.3, "its_most_changed_bonds_free_and_adsorbed_ang": {"N–N": [[1.092, 1.092]]}, "largest_move_in_the_slab_but_for_H_ang": {"O": 0.05}, "shortest_distance_to_its_periodic_images_ang": 11.06}, "parts_of_the_energy_eV": {"straining_the_slab": 0.01, "straining_the_adsorbate": 0.0, "joining_the_two_in_those_shapes": -0.21}, "rVV10's_term_within_the_whole_eV": -0.11, "bader_charges_e": {"net_on_the_adsorbate's_atoms": 0.0, "at_its_closest_bonds_before_and_after": {"surface H (which had bonds to 1 O)": [0.61, 0.62], "adsorbate N": [0.0, -0.02]}}, "dipole_of_the_free_adsorbate_debye": 0.0, "shift_of_the_vacuum_level_on_adsorption_eV": 0.01, "vibrations": {"about": "Harmonic and unscaled. The slab is fixed. Modes against the surface are rough, and those under 100 cm⁻¹ aren't listed.", "free_per_cm": [2430], "adsorbed_per_cm": [2430, 104], "change_of_zero_point_energy_on_adsorption_eV": 0.02}, "other_relaxed_structures": [{"binding": "No atom of it is within bonding distance of the surface, and it has no ordinary hydrogen bond.", "energy_from_the_same_zero_eV": -0.19}], "structure": {"about": "In Å, from the slab's nearest atom, with z along the outward normal.", "cell_ang": [[12.048, 0.0, 0.0], [-0.184, 12.041, 0.0], [0.0, 0.0, 27.0]], "adsorbate": ["N 0.58 -2.19 -0.30", "N 1.03 -3.18 -0.42"], "nearest_atoms_of_the_slab": ["H 0.00 0.00 0.00", "O 0.28 0.92 0.01", "O -1.69 -2.76 -2.52", "O 0.63 -4.48 -3.36", "O -1.47 -5.07 -1.72", "O 3.15 -4.76 -2.60", "O 2.24 -2.42 -3.62", "Si 2.17 -4.06 -3.69", "O -3.09 -2.61 -0.62", "Si -0.39 -5.63 -2.85", "Si -2.59 -3.83 -1.64", "O -0.09 -1.20 -3.97"]}}, "orbital_levels_from_the_vacuum_eV": {"about": "A thin slab's edges differ from a thick crystal's, and may be those of either face. An empty level within 1.2 eV of the vacuum is left out.", "r²SCAN+rVV10": {"clean_slab_over_the_whole_zone": {"highest_filled": -8.0, "lowest_empty": -2.19}, "free_adsorbate": {"highest_filled": -10.7, "lowest_empty": -1.54}, "with_the_adsorbate_on_the_mesh": {"highest_filled": -8.01, "lowest_empty": -2.28, "shares_of_those_on_the_adsorbate": [0.0, 0.94]}}, "HSE06": {"clean_slab_over_the_whole_zone": {"highest_filled": -8.93, "lowest_empty": -2.01}, "free_adsorbate": {"highest_filled": -11.78}, "with_the_adsorbate_on_the_mesh": {"highest_filled": -8.94, "lowest_empty": -1.96, "shares_of_those_on_the_adsorbate": [0.0, 0.02]}}}, "runs_below": "They are those on the slab with its adsorbate, and any that ran out of memory. The references' had like inputs, and are left out with their warnings. The first steps were stopped after six on purpose, which the DFT code can call a failure.", "run_times": ["search for poses with the learned potential PET-MAD-S 1.6.0 and D3 (97 atoms): 895 s on 16 vCPUs (Intel Xeon).", "r²SCAN+rVV10 first steps from several poses in the DFT code, 3 runs (97 atoms): 218 to 344 s each on 8 vCPUs (Intel Xeon).", "r²SCAN+rVV10 relaxation, 4 runs (97 atoms): 21 to 408 s each on 8 vCPUs (AMD EPYC, Intel Xeon).", "r²SCAN+rVV10 forces at displaced structures, for vibrations, in the DFT code (97 atoms): 222 s on 8 vCPUs (AMD EPYC).", "r²SCAN+rVV10 single point, 2 runs (97 atoms): 70 to 134 s each on 8 vCPUs (AMD EPYC).", "rev-vdW-DF2 and RPBE single points (97 atoms): 24 s on 8 vCPUs (AMD EPYC).", "HSE06 single point (97 atoms): 832 s on 8 vCPUs (Intel Xeon).", "ωB97M-V single point (97 atoms): 1,456 s on 8 vCPUs (Intel Xeon)."]}